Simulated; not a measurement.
{"formula": "La2MgIn3", "space_group": "Fmmm", "property": "plasma frequency and Fermi velocity", "method": {"name": "r²SCAN", "program": "The DFT code and BoltzTraP2 26.3.1", "known_error": "In our tests on 28 metals, its plasma frequencies missed the measured ones by 13% in the median and were mostly too high, most of all in the magnets Fe and FeSn, at 1.7 and 2.6 times the measured."}, "notes": ["BoltzTraP2 interpolated the bands from 1915 irreducible k-points. The sums over the Fermi surface are at 300 K, without spin–orbit coupling. The plasma frequency is Drude's, unscreened. All electrons are taken to have one mean free path λ, which isn't calculated. Correlations that make electrons heavier are left out."], "values": {"plasma_frequency_eV": 2.57, "rms_fermi_velocity_1e5_m_per_s": 3.5, "resistivity_times_mean_free_path_1e-16_ohm_m2": 29.3, "lowest_plasma_frequency_eV": 2.21, "highest_plasma_frequency_eV": 2.79, "resistivity_times_mean_free_path_along_best_axis_1e-16_ohm_m2": 25.7, "resistivity_times_mean_free_path_along_worst_axis_1e-16_ohm_m2": 34.7}, "structure": {"cell": {"a": 7.838, "b": 10.018, "c": 17.327}, "sites": [["La", "8f", 0.25, 0.25, 0.25], ["La", "8g", 0.2481, 0, 0], ["Mg", "8i", 0, 0, 0.3325], ["In", "8i", 0, 0, 0.1675], ["In", "16m", 0, 0.249, 0.4161]], "relaxed_in": "r²SCAN", "starting_structure": "a calculated one from the Alexandria database"}, "ground_state": {"method": "r²SCAN", "program": "dft", "energy_above_hull_meV_per_atom": 20, "magnetic_order": "none"}, "notes_on_the_results": {"notes": ["The plasma frequency is 2.79 eV along b, 2.66 along c and 2.21 along a, with a root mean square of 2.57. On their own k-mesh, these sums have 0.58 states per eV and atom at the Fermi level.", "The resistivity times λ is 25.7 × 10⁻¹⁶ Ω m² along b, 28.8 along c and 34.7 along a, with a harmonic mean of 29.3."]}, "run_times": {"this_property": ["r²SCAN single point with band energies, 9 runs (12 atoms, 144 k-points): from 12 s (bands at 51 k-points) to 97 s (bands at 1,915 k-points) on 16 vCPUs (AMD EPYC), summing to 5.2 min.", "BoltzTraP2, band interpolation and Boltzmann transport, 5 runs (12 atoms, 7 bands): from 4 s (51 irreducible k-points) to 23 s (1,915 irreducible k-points) on 4 vCPUs (AMD EPYC), summing to 43 s.", "Together these used 85 vCPU-minutes."]}}